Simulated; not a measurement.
{"formula": "La3Pt4Zn4", "space_group": "Immm", "property": "thermal expansion", "method": {"name": "the quasi-harmonic approximation to first order (Grüneisen's relation), by finite displacements in r²SCAN", "program": "The DFT code for the forces and stresses, with our own scripts for the phonons and their sums", "known_error": "In our test of r²SCAN on 24 metals, mostly elements, the mean coefficient near 300 K was typically 10% from the measured one, and nine in ten were within 27%, while along an axis r²SCAN and PBEsol differed by up to 7 × 10⁻⁶/K in seven metals, and by 17 in a layered one."}, "notes": ["The phonons are frozen waves at 4 special wavevectors, in supercells of up to 22 atoms, with the crystal pulled and pushed by up to 0.8%.", "The modes and the stiffness are kept as at 0 K, so above 300 K a real crystal's coefficient usually rises further than these do.", "The full quasi-harmonic approximation, which lets the crystal soften as it swells, is no surer than the first order. Here the full approximation takes each frequency as a straight line in the strain. In our test on seven cubic crystals, a fifth to a third of its rise over the first-order value came from that simplification.", "In our test, a finer set of wavevectors typically moved the Grüneisen parameter of a group of modes by under 0.1, but by up to 0.4, and its mean frequency by up to 6%.", "The listed modes are at the volume of 0 K, and their Grüneisen parameters are for pressure from all sides. A single mode's is less sure than a group's, above all at a low frequency.", "In a metal the axes are much less sure than their mean.", "Left out are defects, melting and other changes of phase, and any anharmonicity beyond the modes' shift with strain.", "A mean coefficient is over the directions, and at one temperature unless a range is named. The bulk moduli are Reuss's bound. Those at 0 and 300 K are the static lattice's at those temperatures' volumes, so they have only the softening that comes from swelling. The modes are grouped by frequency, and their Grüneisen parameters are weighted by heat capacity. Those, the thermal pressures and any compliances are at the volume of 0 K with zero-point motion, and the mean coefficient is the thermal pressure over three times the modulus there.", "Wavevectors q are in the reciprocal axes of the conventional cell.", "The values leave out spin–orbit coupling."], "caution": "Some of these results are doubtful; see the notes after them.", "structure": {"cell": {"a": 4.139, "b": 7.504, "c": 14.458}, "sites": [["La", "2a", 0, 0, 0], ["La", "4j", 0.5, 0, 0.3727], ["Pt", "4h", 0, 0.2034, 0.5], ["Pt", "4i", 0, 0, 0.2182], ["Zn", "8l", 0, 0.3078, 0.326]], "relaxed_in": "r²SCAN", "starting_structure": "a calculated one from the Materials Project"}, "values": {"mean_linear_expansion_at_300_K_1e-6_per_K": 13.0, "expansion_by_axis_at_300_K_1e-6_per_K": {"a": 13.4, "b": 15.7, "c": 10.0}, "thermal_pressure_by_axis_at_300_K_MPa_per_K": {"a": 4.2, "b": 3.9, "c": 3.6}, "compliances_at_0_K_per_TPa": {"S11": 15.0, "S22": 19.5, "S33": 9.12, "S12": -11.1, "S13": -1.86, "S23": -3.85}, "mean_linear_expansion_by_temperature_1e-6_per_K": {"100 K": 10.7, "200 K": 12.6, "300 K": 13.0, "400 K": 13.2, "500 K": 13.3, "700 K": 13.3, "1000 K": 13.4, "1300 K": null}, "mean_linear_expansion_from_300_to_1000_K_1e-6_per_K": 13.3, "fully_quasi_harmonic_expansion_at_300_K_1e-6_per_K": 14.2, "mean_gruneisen_parameter_at_300_K": 1.94, "mean_frequency_by_third_of_the_modes_cm-1": {"lowest": 60, "middle": 97, "highest": 160}, "gruneisen_parameter_by_third_of_the_modes": {"lowest": 1.5, "middle": 2.3, "highest": 2.1}, "part_of_mean_expansion_by_third_of_the_modes_1e-6_per_K": {"lowest": 3.4, "middle": 5.0, "highest": 4.5}, "thermal_pressure_at_300_K_MPa_per_K": 3.9, "zero_point_swelling_percent_of_volume": 0.32, "volume_at_300_K_Å3_per_atom": 20.66, "density_at_300_K_g_per_cm3": 10.66, "static_bulk_modulus_GPa": 101, "bulk_modulus_at_0_K_GPa": 100, "bulk_modulus_at_300_K_GPa": 96, "heat_capacity_at_constant_pressure_at_300_K_J_per_K_mol_atoms": 25.2, "specific_heat_at_300_K_J_per_g_K": 0.19, "electrons_part_of_heat_capacity_J_per_K_mol_atoms": 0.3, "calculated_wavevectors": [{"at": "q = (0, 0, 1)", "percent_of_zone": 25.0, "modes_as_cm-1_and_gruneisen_parameter": [[29, 1.1], [30, 1.6], [30, 1.0], [40, 3.0], [53, 3.6], [69, 2.1], [69, 1.4], [70, 1.6], [71, 2.1], [75, 0.7], [77, 2.6], [79, 2.5], [83, 2.4], [84, 2.5], [86, 2.4], [95, 2.0], [98, 1.4], [98, 2.7], [106, 2.3], [114, 2.4], [114, 2.7], [119, 3.0], [124, 2.1], [128, 1.8], [133, 2.9], [144, 2.2], [147, 2.0], [167, 2.3], [171, 1.84], [173, 2.4], [181, 1.99], [184, 1.88], [185, 1.77]]}, {"at": "q = (0, 1/2, 1/2)", "percent_of_zone": 25.0, "modes_as_cm-1_and_gruneisen_parameter": [[37, 1.9], [40, 1.5], [43, 1.9], [51, 1.6], [62, 2.1], [62, 1.9], [66, 1.2], [67, 1.2], [71, 2.6], [72, 3.1], [75, 1.5], [80, 2.8], [82, 2.9], [85, 1.0], [89, 2.1], [93, 2.9], [94, 2.1], [95, 2.6], [95, 1.4], [97, 2.4], [109, 2.8], [116, 2.9], [126, 2.6], [128, 2.6], [142, 2.0], [151, 2.1], [152, 2.0], [167, 2.4], [168, 2.4], [169, 1.9], [175, 1.97], [189, 1.73], [192, 1.79]]}, {"at": "q = (1/2, 0, 1/2)", "percent_of_zone": 25.0, "modes_as_cm-1_and_gruneisen_parameter": [[26, -1.7], [27, -1.0], [58, 1.2], [59, 0.8], [64, 1.8], [67, 0.8], [67, 1.6], [70, 2.1], [75, 1.6], [76, 1.8], [81, 2.4], [81, 2.0], [86, 2.5], [87, 0.8], [92, 1.9], [94, 2.1], [102, 2.6], [103, 1.9], [103, 2.9], [108, 3.0], [112, 1.9], [120, 2.4], [125, 2.0], [132, 2.4], [133, 2.4], [158, 2.0], [159, 2.0], [165, 2.1], [167, 2.2], [169, 2.0], [175, 1.93], [193, 1.97], [197, 1.99]]}, {"at": "q = (1/2, 1/2, 0)", "percent_of_zone": 25.0, "modes_as_cm-1_and_gruneisen_parameter": [[43, -0.1], [48, 0.5], [59, 1.4], [63, 1.8], [64, 0.1], [66, 0.8], [66, 1.7], [66, 1.3], [71, 2.3], [81, 2.2], [85, 2.0], [86, 2.9], [86, 1.8], [88, 2.7], [88, 2.4], [94, 2.5], [95, 2.3], [97, 2.2], [99, 1.9], [99, 1.4], [113, 2.4], [123, 2.4], [127, 2.1], [128, 2.5], [131, 2.1], [159, 2.4], [162, 2.3], [163, 1.9], [165, 2.0], [174, 1.82], [179, 1.93], [189, 2.0], [193, 2.01]]}]}, "ground_state": {"method": "r²SCAN", "program": "dft", "energy_above_hull_meV_per_atom": 0, "magnetic_order": "none"}, "notes_on_the_results": {"notes": ["The wavevectors were chosen by the learned potentials PET-MAD and PET-OMat, which give 12.9 and 12.9 × 10⁻⁶/K for the mean coefficient at 300 K, on structures that the potentials relaxed and DFT didn't. To judge by them, this set may miss the mean coefficient by 0.4 × 10⁻⁶/K, and an axis by 1.0.", "By 1300 K its length along an axis has changed by over 1.7%, beyond which this first-order theory isn't trusted. At face value, and if the crystal stays solid, its mean coefficient is 13.4 × 10⁻⁶/K at 1300 K, which isn't counted as a result.", "Modes with a negative Grüneisen parameter cancel 1% of what the rest adds to the mean coefficient.", "In DFT the crystal has no imaginary mode at the wavevectors that were calculated for these numbers, near the volume that zero-point motion gives it. The electrons are smeared by 0.25 eV, which can hide an instability that comes from states near the Fermi level. The crystal is stable throughout the zone in the learned potentials PET-MAD and PET-OMat, on structures that the potentials relaxed and DFT didn't.", "A separate calculation of its harmonic spectrum, by frozen waves, found no imaginary mode at its own wavevectors."]}, "run_times": {"this_property": ["The learned potential PET-MAD, relaxation, and quasi-harmonic phonons in supercells (11-atom unit cell): 2.0 min on 4 vCPUs (AMD EPYC).", "The learned potential PET-OMat, relaxation, and quasi-harmonic phonons in supercells (11-atom unit cell): 94 s on 4 vCPUs (AMD EPYC).", "r²SCAN single point, 26 runs (11 atoms, 288 k-points): 44 to 61 s each on 4 vCPUs (Intel Xeon), summing to 23 min.", "r²SCAN single point, 228 runs (22 atoms): from 20 s to 2.4 min (both of those: 4×4×4 k-mesh) on 16 vCPUs, summing to 3.1 h.", "Together these used 51 vCPU-hours."]}}